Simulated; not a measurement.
{"formula": "Eu4Ge4O11", "space_group": "Cmm2", "property": "plasma frequency and Fermi velocity", "method": {"name": "r²SCAN", "program": "The DFT code and BoltzTraP2 26.3.1", "known_error": "In our tests on 28 metals, its plasma frequencies missed the measured ones by 13% in the median and were mostly too high, most of all in the magnets Fe and FeSn, at 1.7 and 2.6 times the measured."}, "notes": ["BoltzTraP2 interpolated the bands from 1225 irreducible k-points. The sums over the Fermi surface are at 300 K, without spin–orbit coupling. The plasma frequency is Drude's, unscreened. All electrons are taken to have one mean free path λ, which isn't calculated. Correlations that make electrons heavier are left out.", "These are the figures of the magnetic order that is given, and can change much with that order.", "The remaining notes are on the crystal's structure and ground state.", "r²SCAN puts Eu's filled 4f levels too high, which narrows the gap of a compound of divalent Eu or closes it, and its volume can be 5% too small.", "Without a U, r²SCAN can turn an insulating oxide or halide with moments into a metal.", "r²SCAN can choose the wrong magnetic order in a metal."], "caution": "The crystal's structure or ground state is in some doubt; see the notes after the results.", "values": {"plasma_frequency_eV": 1.81, "rms_fermi_velocity_1e5_m_per_s": 1.07, "resistivity_times_mean_free_path_1e-16_ohm_m2": 35.0, "lowest_plasma_frequency_eV": 0.41, "highest_plasma_frequency_eV": 2.64, "resistivity_times_mean_free_path_along_best_axis_1e-16_ohm_m2": 21.9, "resistivity_times_mean_free_path_along_worst_axis_1e-16_ohm_m2": 105, "spin_polarisation_of_current_percent": -45}, "structure": {"cell": {"a": 7.37, "b": 7.963, "c": 7.822}, "sites": [["Eu", "4e", 0, 0.2432, 0], ["Eu", "4e", 0, 0.2469, 0.4984], ["Ge", "4d", 0.2514, 0, 0.7494], ["Ge", "4d", 0.2619, 0, 0.2511], ["O", "2a", 0, 0, 0.215], ["O", "2a", 0, 0, 0.8019], ["O", "2b", 0, 0.5, 0.6927], ["O", "4c", 0.25, 0.25, 0.2509], ["O", "4c", 0.25, 0.25, 0.7494], ["O", "4d", 0.2021, 0, 0.5178], ["O", "4d", 0.2936, 0, 0.9828]], "relaxed_in": "r²SCAN", "starting_structure": "a calculated one from the Open Quantum Materials Database"}, "ground_state": {"method": "r²SCAN", "program": "dft", "energy_above_hull_meV_per_atom": 149, "magnetic_order": "ferromagnetic", "kind_of_order_is_decided_in_this_method": false}, "notes_on_the_results": {"notes": ["The plasma frequency is 2.64 eV along b, 1.64 along a and 0.41 along c, with a root mean square of 1.81.", "The resistivity times λ is 21.9 × 10⁻¹⁶ Ω m² along b, 32.8 along a and 105 along c, with a harmonic mean of 35.0.", "The mean plasma frequency is 0.95 eV for the majority spin and 1.54 eV for the minority spin, which add in squares. In these sums the two spins have 1.29 and 0.02 states per eV and atom, with root-mean-square velocities of 0.57 and 6.80 × 10⁵ m/s. With one relaxation time, the current's spin polarisation is 45%, in favour of the minority spin.", "The remaining notes are on the crystal's structure and ground state.", "The crystal's relaxation began in space group P1 with 19 atoms in the primitive cell, and ended within 0.03 Å of the higher symmetry of space group Cmm2.", "The magnetic order is undecided, since the lowest states are too close to rank with confidence."]}, "run_times": {"this_property": ["r²SCAN single point with band energies, 7 runs (19 atoms, 392 k-points, spin-polarised): from 2.6 min (bands at 436 k-points) to 4.2 min (bands at 320 k-points) on 16 vCPUs (Intel Xeon), summing to 24 min.", "BoltzTraP2, band interpolation and Boltzmann transport, 3 runs (19 atoms, 18 bands): from 11 s (436 irreducible k-points) to 17 s (1,225 irreducible k-points) on 4 vCPUs (AMD EPYC), summing to 40 s.", "Together these used 6.4 vCPU-hours."]}}